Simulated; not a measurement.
{"formula": "Na2S2", "space_group": "P6_3/mmc", "property": "relaxed structure and ground state", "method": {"name": "r²SCAN-L", "program": "VASP 6.6.1", "in_general": "The crystal is relaxed with density functional theory in VASP, a plane-wave PAW code, using r²SCAN-L, a meta-GGA functional that takes the density's Laplacian in place of the orbitals' kinetic energy, with spin. DFT starts from a learned potential's guess (PET-MAD or PET-OMat) where that lies near the starting structure, and from the starting structure too where the guess goes far. A few collinear magnetic orders are tried wherever a moment survives, and the relaxation keeps the starting symmetry unless such an order lowers it. All this is at 0 K, for perfectly ordered crystals, without zero-point energy, spin–orbit coupling, a Hubbard U or long-range dispersion forces. VASP gives the energies, forces and stresses, and our own optimiser moves the atoms and the cell, with the stress corrected for the finite cutoff. With moments it converges badly in VASP at these settings. In our tests on 16 small magnets a tenth of its runs failed, and only four crystals had a result after four or more hours on 16 CPUs. Four elements that it doesn't take here converged in it to energies that seem too low by over 0.1 eV per atom, and a compound could do the same.", "caveats": ["In our tests this functional took one or more elements, which it isn't run on, to energies that seem too low by over 0.1 eV per atom. A compound could do the same.", "This is β-Na₂S₂, one of its two hexagonal forms."]}, "notes": ["Its formula, as written here, counts as 2 formula units."], "structure": {"cell": {"a": 4.43, "c": 10.175}, "sites": [["Na", "2a", 0, 0, 0], ["Na", "2c", "1/3", "2/3", 0.25], ["S", "4f", "1/3", "2/3", 0.6434]], "relaxed_in": "r²SCAN-L", "starting_structure": "a calculated one from the Materials Project", "before_relaxation": {"space_group": "P6_3/mmc", "cell": {"a": 4.452, "c": 10.176}, "sites": [["Na", "2a", 0, 0, 0], ["Na", "2c", "1/3", "2/3", 0.25], ["S", "4f", "1/3", "2/3", 0.6442]]}}, "values": {"volume_Å3_per_atom": 21.61, "density_g_per_cm3": 2.11, "formation_energy_eV_per_atom": -0.987, "band_gap_eV": 1.44, "least_direct_gap_eV": 1.44, "magnetic_order": "none"}, "notes_on_the_results": {"notes": ["Relaxed Na₂S₂ (its formula unit is taken as NaS): space group P6_3/mmc, 8 atoms in the primitive cell, 21.61 Å³ per atom, 2.11 g/cm³", "Neighbours: Na1 has 6 S at 2.94 Å [NaS₆ octahedron, angles 82 to 98°]. Na2 has 6 S at 2.78 Å. S has 1 S at 2.17 Å and 6 Na (3 at 2.78 and 3 at 2.94 Å). The shortest Na–Na distance is 3.61 Å.", "Formation energy: −0.987 eV per atom, from bcc Na (space group Im-3m) and orthorhombic S₈ (space group Fddd).", "Magnetism: no moments survive from a start with parallel spins.", "Band gap (r²SCAN-L): 1.44 eV, direct, at Γ."]}, "run_times": {"this_calculation": ["VASP, r²SCAN-L single point, 2 runs (8 atoms): 2.1 min (147 k-points) and 3.7 min (32 k-points, spin-polarised, light settings) on 4 vCPUs (AMD EPYC).", "The learned potential PET-OMat, finite-difference Hessian to precondition DFT's relaxation (8 atoms): 8 s on 4 vCPUs (Intel Xeon).", "VASP, r²SCAN-L relaxation (8 atoms, 32 k-points, 3 steps): 2.4 min on 16 vCPUs (AMD EPYC).", "VASP, r²SCAN-L single point with band energies (8 atoms, 75 k-points, bands at 51 k-points): 76 s on 16 vCPUs (Intel Xeon).", "Together these used 82 vCPU-minutes."]}}